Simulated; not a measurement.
{"reaction": "Mo(NH2)6 → Mo(NH2)5 + NH2", "what": "Loss of NH2 from hexaamidomolybdenum as a radical, in the gas", "ligands": {"NH2": "amido"}, "about": "Each species is calculated as one uncharged molecule in vacuum, in its lowest form found, whatever its form in a real solid, liquid or vapour. Molecules are chosen to fill series, and some have never been made.", "series": ["Loss of X from MoX6 as a radical, in the gas", "Loss of NH2 from Mo(NH2)Z5 as a radical, in the gas", "Loss of NH2 from Mo(NH2)ₙ as a radical, in the gas"], "method": {"program": "The DFT code, in Gaussian basis sets, with all electrons and scalar relativity (X2C).", "structures": "Shapes, conformers and spins were searched with the learned potential OrbMol-v2. The lowest few of each spin were then relaxed in PBE0-D3(BJ), which also gave the harmonic vibrations. That used x2c-TZVPPall on C and H, and the energies' basis on other atoms.", "energies": "Single points on those structures, each with a search for lower electronic states, in x2c-TZVPPall (quadruple zeta from K on) with added diffuse functions, and with no counterpoise correction. Open shells are unrestricted, and so is a singlet where that lowers it. Each species has the spin that is lowest in ωB97M-V, which is the main method. ωB97M(2) is a double hybrid. Its second-order term can fail badly for a partly filled d shell, above all in the first row.", "CCSD(T)": "On restricted Hartree–Fock orbitals, in x2c-TZVPPall, plus MP2's change on going to x2c-QZVPPall with added diffuse functions. Hf to Hg instead have cc-pwCVTZ-PP and cc-pwCVQZ-PP, with core potentials. The valence is correlated, with any shells just under it, and the rest is frozen. It isn't extrapolated to a complete basis.", "thermal_terms": "An ideal gas at 1 bar, of rigid rotors with PBE0-D3(BJ)'s unscaled harmonic vibrations. The entropy of modes under about 100 cm⁻¹ is damped by Grimme's formula. Only one conformer counts, so entropies and free energies of floppy molecules are rough. All the methods share these terms, and the spin–orbit shift.", "charges_and_bond_orders": "Intrinsic charges and spin populations come from the DFT code's own form of intrinsic atomic orbitals, and bond orders are Wiberg–Mayer indices in similar orbitals.", "spin_orbit_coupling": "Its shift is that of self-consistent two-component PBE0, in a triple-zeta basis with spin–orbit core potentials on heavy atoms. A light degenerate radical has its first-order lowering instead, and a free F, Cl or Br atom has its hydride's shift plus that lowering (an atom's from the DFT code's built-in PBE atom)."}, "check_against_measurements": "This reaction counts as unchecked, as the check had too few cases like it. On 30 measured transition metals' bond enthalpies (nearly all to F, Cl or methyl, and none of them to Zr or Hf), ωB97M-V is off by a mean of 18 kJ/mol (4.8%), and passes the marks that were set beforehand.", "check_of_the_search": "Of 139 random reactions that were searched again, with 2.5 times the effort and other random starts, 0 of 263 species and 2 of 32 saddles came out over 4 kJ/mol lower. The largest fall in a barrier was 41 kJ/mol (13%). The reaction enthalpies moved by a mean of 0.1 kJ/mol (0.04%). That leaves out 1 whose repeat hadn't ended.", "products_less_reactants": {"enthalpy_at_298_K_kJ_per_mol": {"ωB97M-V": 137.0, "PBE0-D3(BJ)": 147.5, "r²SCAN-D4": 167.0, "ωB97M(2)": 169.3, "CCSD(T)": 160.5}, "agreement": "The 5 values agree on its sign. They span 32 kJ/mol, or 24% of ωB97M-V's.", "its_parts_kJ_per_mol": {"ωB97M-V electronic energy": 157.7, "spin–orbit shift": -0.1, "PBE0-D3(BJ) zero-point energy": -30.5, "heating to 298 K": 9.9}, "PBE0-D3(BJ)_entropy_at_298_K_J_per_mol_K": 206, "ωB97M-V_Gibbs_energy_at_1_bar_kJ_per_mol": {"298 K": 76, "500 K": 34, "700 K": -7}, "D3(BJ)_dispersion's_part_of_PBE0's_value_kJ_per_mol": 11.5}, "the_broken_bond_in_PBE0-D3(BJ)": {"ligand": "NH2", "distances_Å": {"Mo–N": 1.981}, "bond_order": 0.93, "relaxed_force_constant_N_per_m": 274, "ligand's_intrinsic_charge_e": -0.28, "ligand's_Bader_charge_e": -0.43, "electronic_energy_to_part_the_unrelaxed_fragments_kJ_per_mol": 323, "their_relaxation_afterwards_kJ_per_mol": {"the rest": -150, "the ligand": -5}}, "ceilings_on_the_rate": {"method": "A rough ceiling, as no path was searched: the equilibrium constant, times the rate at which the two products would rejoin if every collision of hard spheres 5 Å across did so, and at most kT/h. A barrier to rejoining, a change of spin or the need to line up makes the real rate lower, perhaps by powers of ten. It's the forward rate alone, in the high-pressure limit, so a small molecule at a reactor's pressure can be far slower, and a surface far faster. The rates aren't checked against measurements, and an error of 10 kJ/mol changes one 8-fold at 300 °C. The methods share their entropies, whose error can be tenfold too, and isn't in the spread.", "200 °C": {"log10_of_the_rate_per_s": {"ωB97M-V": 5.6, "PBE0-D3(BJ)": 4.5, "r²SCAN-D4": 2.3, "ωB97M(2)": 2.1, "CCSD(T)": 3.0}, "spread_across_methods_in_powers_of_ten": 3.6, "in_ωB97M-V": {"set_by": "the products' parting", "ΔH_kJ_per_mol": 138, "log10_of_the_prefactor_of_exp(−ΔH/RT)_per_s": 20.9}}, "300 °C": {"log10_of_the_rate_per_s": {"ωB97M-V": 8.2, "PBE0-D3(BJ)": 7.3, "r²SCAN-D4": 5.5, "ωB97M(2)": 5.3, "CCSD(T)": 6.1}, "spread_across_methods_in_powers_of_ten": 2.9, "in_ωB97M-V": {"set_by": "the products' parting", "ΔH_kJ_per_mol": 138, "log10_of_the_prefactor_of_exp(−ΔH/RT)_per_s": 20.8}}, "400 °C": {"log10_of_the_rate_per_s": {"ωB97M-V": 10.0, "PBE0-D3(BJ)": 9.2, "r²SCAN-D4": 7.7, "ωB97M(2)": 7.5, "CCSD(T)": 8.2}, "spread_across_methods_in_powers_of_ten": 2.5, "in_ωB97M-V": {"set_by": "the products' parting", "ΔH_kJ_per_mol": 137, "log10_of_the_prefactor_of_exp(−ΔH/RT)_per_s": 20.7}}}, "species": [{"species": "Mo(NH2)6", "name": "hexaamidomolybdenum", "formula": "H12MoN6", "spin": "singlet", "starts_relaxed": {"by the learned potential": 48, "by DFT, until clearly higher": 1}, "in_PBE0-D3(BJ)": {"bonds_to_the_centre": [{"ligand": "NH2", "count": 6, "distances_Å": {"Mo–N": 1.981}, "bond_order": 0.93, "relaxed_force_constant_N_per_m": 274, "ligand's_intrinsic_charge_e": -0.28}], "angles_degrees": {"N–Mo–N": [78, 87, 114, 153]}, "centre's_charge_e": {"intrinsic": 1.65, "Bader": 2.59}, "dipole_moment_D": 0.0, "highest_filled_level_eV": -6.31, "orbital_gap_eV": 4.41, "zero_point_energy_kJ_per_mol": 414.4, "entropy_at_298_K_J_per_mol_K": 406, "strongest_harmonic_infrared_bands_[cm⁻¹,km/mol]": [[421, 140], [498, 445], [624, 277], [665, 232], [1516, 160]], "atoms_Å": "Mo 0.000 0.000 0.000; N -0.183 -1.768 0.874; H 0.050 -1.912 1.843; H -0.195 -2.636 0.360; N -1.033 -1.012 -1.354; H -1.711 -1.717 -1.112; H -1.176 -0.661 -2.288; N 0.580 1.188 -1.475; H 1.338 0.958 -2.099; H -0.031 1.884 -1.871; N 0.271 0.755 1.811; H -0.491 0.976 2.433; H 1.140 0.649 2.309; N -1.586 1.173 0.187; H -2.357 1.135 -0.459; H -1.568 2.043 0.697; N 1.952 -0.336 -0.044; H 2.626 0.376 -0.279; H 2.373 -1.095 0.466"}}, {"species": "Mo(NH2)5", "name": "pentaamidomolybdenum", "formula": "H10MoN5", "spin": "doublet", "⟨S²⟩_in_ωB97M-V": 0.757, "starts_relaxed": {"by the learned potential": 40, "by DFT, until clearly higher": 1}, "in_PBE0-D3(BJ)": {"bonds_to_the_centre": [{"ligand": "NH2", "count": 2, "distances_Å": {"Mo–N": 1.955}, "bond_order": 0.91, "relaxed_force_constant_N_per_m": 308, "ligand's_intrinsic_charge_e": -0.34}, {"ligand": "NH2", "count": 2, "distances_Å": {"Mo–N": 1.976}, "bond_order": 0.93, "relaxed_force_constant_N_per_m": 300, "ligand's_intrinsic_charge_e": -0.31}, {"ligand": "NH2", "count": 1, "distances_Å": {"Mo–N": 1.936}, "bond_order": 0.98, "relaxed_force_constant_N_per_m": 351, "ligand's_intrinsic_charge_e": -0.29}], "angles_degrees": {"N–Mo–N": [87, 96, 116, 127, 168]}, "centre's_charge_e": {"intrinsic": 1.59, "Bader": 2.4}, "centre's_intrinsic_spin_population": 1.07, "dipole_moment_D": 0.53, "highest_filled_level_eV": -6.22, "orbital_gap_eV": 4.46, "zero_point_energy_kJ_per_mol": 333.5, "entropy_at_298_K_J_per_mol_K": 417, "strongest_harmonic_infrared_bands_[cm⁻¹,km/mol]": [[337, 288], [571, 291], [685, 199], [696, 310], [1560, 133]], "atoms_Å": "Mo 0.000 0.000 0.000; N 1.679 0.665 0.748; H 1.847 1.630 0.988; H 2.543 0.144 0.746; N 0.961 -1.673 -0.425; H 0.785 -2.258 -1.232; H 1.834 -1.965 -0.005; N -1.245 -0.787 1.256; H -1.248 -1.766 1.489; H -1.955 -0.260 1.736; N -0.687 1.846 0.149; H -1.340 2.277 -0.492; H -0.290 2.570 0.734; N -0.562 0.042 -1.872; H -0.287 -0.643 -2.559; H -0.983 0.843 -2.318"}}, {"species": "NH2", "name": "aminyl radical", "formula": "H2N", "smiles": "[NH2]", "spin": "doublet", "⟨S²⟩_in_ωB97M-V": 0.753}], "run_times": ["search over shapes, conformers and spins, with the learned potential OrbMol-v2, 3 runs (3 to 19 atoms): 13 to 212 s each on 4 vCPUs (AMD EPYC).", "PBE0-D3(BJ) relaxations and vibrations, in the DFT code, 2 runs (16 to 19 atoms): 193 to 249 s each on 8 vCPUs (AMD EPYC).", "single points in four functionals, with PBE0's charges and bond orders, in the DFT code, 2 runs (16 to 19 atoms): 124 to 147 s each on 8 vCPUs (AMD EPYC).", "PBE0-D3(BJ) relaxations and vibrations, in the DFT code (3 atoms): 11 s on 4 vCPUs (AMD EPYC).", "single points in four functionals, with PBE0's charges and bond orders, in the DFT code (3 atoms): 13 s on 4 vCPUs (AMD EPYC).", "PBE0 single points without and with spin–orbit coupling, in the DFT code (19 atoms): 16 s on 8 vCPUs (AMD EPYC).", "CCSD(T) in a triple-zeta basis, and MP2 in a quadruple-zeta one, in the DFT code (19 atoms): 499 s on 16 vCPUs (AMD EPYC).", "PBE0 single points without and with spin–orbit coupling, in the DFT code, 2 runs (3 to 16 atoms): 6 to 88 s each on 4 vCPUs (AMD EPYC).", "CCSD(T) in a triple-zeta basis, and MP2 in a quadruple-zeta one, in the DFT code, in which at least one calculation stopped for want of memory (16 atoms): 180 s on 16 vCPUs (AMD EPYC).", "CCSD(T) in a triple-zeta basis, and MP2 in a quadruple-zeta one, in the DFT code (16 atoms): 544 s on 32 vCPUs (AMD EPYC).", "CCSD(T) in a triple-zeta basis, and MP2 in a quadruple-zeta one, in the DFT code (3 atoms): 6 s on 4 vCPUs (AMD EPYC).", "PBE0-D3(BJ) single points of the two unrelaxed fragments, in the DFT code (16 atoms): 33 s on 4 vCPUs (AMD EPYC)."]}